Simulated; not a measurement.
{"guest": "F", "face": "CoSi₂(111)", "about": "F in place of Si, from the face inwards. That bears on whether it gathers at the face of a growing film of CoSi2, or is buried in it. The face was cut from the crystal with a = 5.35 Å, with Si outermost. ", "method": "Plane-wave PAW DFT in VASP 6.6.1, with its usual datasets at 450 eV. rev-vdW-DF2 made the structures, from the proposals of the learned potential PET-MAD. RPBE, BEEF-vdW and r²SCAN+rVV10 are single points on those, with all lengths scaled to each one's own lattice. The face is an ideal one, in a small cell with no other defect, and energies are electronic unless they say otherwise. The slab is Co16Si32, 10.7 Å thick with its lowest 12 atoms held, in a cell of 0.50 nm² by 24.3 Å. Its k-mesh is 3×3 for structures and 5×5 for energies, which are extrapolated from a Gaussian smearing of 0.2 eV, and have a dipole correction. The slab's runs have no spin, and each state was tested for a magnet from one start in rev-vdW-DF2. Against rev-vdW-DF2's, lengths are +0.7% in RPBE, +0.2% in BEEF-vdW, -0.7% in r²SCAN+rVV10. The guest is counted from HF less ½ H2, in the gas, and the atom that it replaces from solid Si, which needn't be in equilibrium with this compound.", "search": "One Si atom was replaced in each of 4 of its planes. At each site, PET-MAD relaxed 32 starts up to 1.5 Å off the site, and DFT the lowest one or two that stayed within 2.4 Å of it and left the other atoms on theirs. Any structure in which whole planes of the film had slid was set aside, even if lower, since these values are for the unfaulted film. The guest may be lower between the atoms, on top of the face, or where a neighbour has filled the site, none of which is sought here, and nor is any barrier.", "known_errors": ["Our check against measurements, mostly quoted ones, had only lone atoms in pure metals, with no halogen and only two on a lattice site. It added the interstitials' zero-point energies. For the deepest H's energy against the enthalpy of solution in the bulk, in 14 cases (H), rev-vdW-DF2 was off by a mean 0.11 eV (24% of their mean size), and by 21% in the changes between them, which met our mark. The first figure is 42% in RPBE, 52% in BEEF-vdW and 23% in r²SCAN+rVV10. For the face's state against the deepest, beside the enthalpy of segregation, in 15 cases (C, S, Si and H), rev-vdW-DF2 was off by a mean 0.29 eV (23% of their mean size), and by 56% in the changes between them, which missed our mark. The first figure is 25% in RPBE, 25% in BEEF-vdW and 30% in r²SCAN+rVV10. Those on a lattice site were off by 0.70 eV (50%) and 0.75 eV (79%), against measurements that we had marked beforehand as weak.", "In random samples, the differences between a case's states and tops moved by a mean 0.01 eV (1% of their mean size) and at most 0.10 eV, in 174 cases, with two more k-points each way in rev-vdW-DF2. Lone atoms' formation energies then moved by a mean 0.01 eV (1% of their mean size) and at most 0.14 eV, in 171 cases. The Bader charges' grid wasn't tested.", "Our DFT code, a second code with its own datasets, differed on the energies between states and tops by a mean 0.02 eV (1% of their mean size) and at most 0.14 eV, in 122 cases, and in r²SCAN+rVV10 by a mean 0.02 eV (1% of their mean size) and at most 0.15 eV, in 122 cases. It didn't repeat the formation energies.", "On lattice sites, a larger slab moved those differences in rev-vdW-DF2 by a mean 0.11 eV (13% of their mean size) and at most 0.53 eV, in 18 cases, and the formation energies by a mean 0.09 eV (5% of their mean size) and at most 0.59 eV, in 20 cases.", "Between the atoms, a larger slab moved those differences in rev-vdW-DF2 by a mean 0.08 eV (4% of their mean size) and at most 0.37 eV, in 9 cases, and the formation energies by a mean 0.05 eV (4% of their mean size) and at most 0.20 eV, in 9 cases.", "With three times the starts, on the same potential, 1 of 119 states and 1 of 15 tops were new or over 0.05 eV lower."], "sites": [{"site_under_the_outermost_atoms_Å": 0.0, "the_guest_lies": "in the site", "formation_energy_eV": {"rev-vdW-DF2": 1.3, "RPBE": 1.43, "BEEF-vdW": 1.14, "r²SCAN+rVV10": 1.34, "range": "0.29 eV, 22% of their mean size", "signs": "agree"}, "energy_over_that_at_6.1_Å_eV": {"rev-vdW-DF2": -1.45, "RPBE": -1.64, "BEEF-vdW": -1.63, "r²SCAN+rVV10": -1.78, "range": "0.33 eV, 20% of their mean size", "signs": "agree"}, "in_rev-vdW-DF2": {"move_off_the_site_Å": 0.72, "height_over_the_clean_face's_outermost_atoms_Å": 0.3, "nearest_neighbours_Å": {"Co": [2.1, 2.1], "Si": [2.41]}, "bader_charge_e": -0.7, "largest_move_of_a_film_atom_Å": 0.09, "it_and_its_neighbours_Å": "F 0.00 0.00 0.30; Co 1.83 0.40 -0.64; Co -1.83 0.40 -0.64; Si 0.00 1.57 -1.53"}}, {"site_under_the_outermost_atoms_Å": 1.5, "the_guest_lies": "in the site", "formation_energy_eV": {"rev-vdW-DF2": 2.96, "RPBE": 3.35, "BEEF-vdW": 2.99, "r²SCAN+rVV10": 3.28, "range": "0.39 eV, 12% of their mean size", "signs": "agree"}, "energy_over_that_at_6.1_Å_eV": {"rev-vdW-DF2": 0.2, "RPBE": 0.28, "BEEF-vdW": 0.22, "r²SCAN+rVV10": 0.15, "range": "0.13 eV, 61% of their mean size", "signs": "agree"}, "in_rev-vdW-DF2": {"move_off_the_site_Å": 0.44, "height_over_the_clean_face's_outermost_atoms_Å": -1.46, "nearest_neighbours_Å": {"Co": [2.15, 2.15, 2.27], "Si": [2.46, 2.6, 2.6]}, "bader_charge_e": -0.72, "largest_move_of_a_film_atom_Å": 0.19, "it_and_its_neighbours_Å": "F 0.00 0.00 -1.46; Co 1.52 -1.31 -0.69; Co -0.37 1.97 -0.69; Co -0.36 -0.21 -3.69; Si 1.64 0.95 0.11; Si 1.57 -1.35 -3.04; Si -0.39 2.03 -3.04"}}, {"site_under_the_outermost_atoms_Å": 4.5, "the_guest_lies": "beside or over the vacancy, rather than in it", "formation_energy_eV": {"rev-vdW-DF2": 2.66, "RPBE": 2.93, "BEEF-vdW": 2.69, "r²SCAN+rVV10": 2.94, "range": "0.28 eV, 10% of their mean size", "signs": "agree"}, "energy_over_that_at_6.1_Å_eV": {"rev-vdW-DF2": -0.09, "RPBE": -0.14, "BEEF-vdW": -0.09, "r²SCAN+rVV10": -0.19, "range": "0.10 eV, 78% of their mean size", "signs": "agree"}, "in_rev-vdW-DF2": {"move_off_the_site_Å": 1.03, "height_over_the_clean_face's_outermost_atoms_Å": -5.07, "nearest_neighbours_Å": {"Si": [1.79], "Co": [2.07, 2.1]}, "bader_charge_e": -0.85, "largest_move_of_a_film_atom_Å": 0.27, "it_and_its_neighbours_Å": "F 0.00 0.00 -5.07; Si 1.26 -0.73 -6.11; Co -0.83 0.48 -6.90; Co 1.31 -0.76 -3.61"}}, {"site_under_the_outermost_atoms_Å": 6.1, "the_guest_lies": "in the site", "formation_energy_eV": {"rev-vdW-DF2": 2.76, "RPBE": 3.07, "BEEF-vdW": 2.78, "r²SCAN+rVV10": 3.12, "range": "0.36 eV, 12% of their mean size", "signs": "agree"}, "in_rev-vdW-DF2": {"move_off_the_site_Å": 0.14, "height_over_the_clean_face's_outermost_atoms_Å": -5.97, "nearest_neighbours_Å": {"Co": [2.16, 2.33, 2.33, 2.42]}, "bader_charge_e": -0.71, "largest_move_of_a_film_atom_Å": 0.08, "it_and_its_neighbours_Å": "F 0.00 0.00 -5.97; Co 0.00 -0.06 -3.81; Co -1.90 1.04 -6.84; Co 1.90 1.04 -6.84; Co 0.00 -2.25 -6.84"}}], "doubts": ["Some of these results are doubtful; see the notes after them."], "notes_on_the_results": {"doubts": ["The state at 1.5 Å isn't the lowest that was found. A structure with the guest over 2.4 Å from the site lies 2.01 eV lower, in rev-vdW-DF2 on the structures' mesh, and such structures weren't sought for themselves."]}, "run_times": ["rev-vdW-DF2 single points on a crystal at several volumes in VASP, 2 runs (2 to 3 atoms): 390 to 395 s each on 16 vCPUs (AMD EPYC).", "RPBE single points on a crystal at several volumes in VASP, 2 runs (2 to 3 atoms): 23 to 37 s each on 16 vCPUs (AMD EPYC).", "BEEF-vdW single points on a crystal at several volumes in VASP, 2 runs (2 to 3 atoms): 395 to 445 s each on 16 vCPUs (AMD EPYC).", "r²SCAN+rVV10 single points on a crystal at several volumes in VASP, 2 runs (2 to 3 atoms): 148 to 367 s each on 16 vCPUs (AMD EPYC).", "a search with the learned potential PET-MAD, 5 runs (48 atoms): 49 to 87 s each on 16 vCPUs (AMD EPYC, Intel Xeon).", "rev-vdW-DF2 relaxation of a slab in VASP, with the learned potential PET-MAD choosing the steps, 11 runs (48 atoms): 270 to 446 s each on 16 vCPUs (AMD EPYC, Intel Xeon).", "rev-vdW-DF2 single point on a slab in VASP, with Bader's charges by critic2, 7 runs (48 atoms): 245 to 1,060 s each on 16 vCPUs (AMD EPYC, Intel Xeon).", "RPBE, BEEF-vdW and r²SCAN+rVV10 single points on a slab in VASP, 5 runs (48 atoms): 1,010 to 2,742 s each on 16 vCPUs (AMD EPYC).", "rev-vdW-DF2 test for spin in VASP, 5 runs (48 atoms): 471 to 1,288 s each on 16 vCPUs (AMD EPYC, Intel Xeon).", "rev-vdW-DF2 relaxation of a molecule, and its single points in four functionals, in VASP, 2 runs (2 atoms): 132 to 278 s each on 16 vCPUs (AMD EPYC, Intel Xeon)."]}